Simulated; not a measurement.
{"formula": "C10H6N2O4S2", "space_group": "P2_1/c", "property": "refractive index and optical absorption", "method": {"name": "r²SCAN+rVV10 by independent particles, moved to HSE06's gap, without excitons, local fields, phonons or spin–orbit coupling", "program": "dft", "known_error": "In our tests on three crystals of molecules or rare-gas atoms the refractive index was 6 to 9% too high, partly because their relaxed cells are denser than the measured ones."}, "notes": ["Local fields, which are strong in a molecule or a molecular ion, would lower the index most along its bonds, and can halve the birefringence, though they hardly changed a carbonate's.", "The onsets rest on HSE06's gap, which is too narrow in such crystals, and leave out excitons, which lower a real edge and so take back much of that error, or reverse it. In our two tests, that gap lay 0.3 and 0.4 eV above the measured edge of absorption.", "Coordinates of k are in the reciprocal axes of the conventional cell."], "caution": "The crystal's structure or ground state is in some doubt; see the notes after the results.", "structure": {"cell": {"a": 8.638, "b": 5.11, "c": 14.127, "beta": 122.37}, "sites": [["C", "4e", 0.0375, 0.179, 0.0896], ["C", "4e", 0.1024, 0.1615, 0.6927], ["C", "4e", 0.1607, 0.5118, 0.6145], ["C", "4e", 0.3068, 0.009, 0.2362], ["C", "4e", 0.36, 0.1886, 0.8913], ["H", "4e", 0.2681, 0.1974, 0.9222], ["H", "4e", 0.4096, -0.0105, 0.8976], ["H", "4e", 0.4755, 0.1802, 0.4397], ["O", "4e", 0.029, 0.53, 0.2021], ["O", "4e", 0.4352, 0.6377, 0.7901], ["N", "4e", 0.264, 0.2269, 0.2761], ["S", "4e", 0.169, 0.758, 0.5323]], "relaxed_in": "r²SCAN+rVV10", "starting_structure": "a measured one from the Crystallography Open Database"}, "values": {"refractive_index_at_long_wavelengths": 1.98, "electronic_permittivity": 3.97, "refractive_index_at_589_nm": 1.69, "refractive_index_at_589_nm_by_polarisation": {"along b": 1.17, "at 14° from c": 1.8, "at 46° from a": 2.11}, "birefringence_at_long_wavelengths": 0.467, "birefringence_at_589_nm": 0.932, "abbe_number": null, "onset_of_direct_absorption_at_1_per_μm_eV": 1.83, "onset_above_band_gap_eV": 0.0, "onset_of_direct_absorption_at_10_per_μm_eV": 1.85, "direct_absorption_at_589_nm_per_μm": 9.8, "efficiency_of_an_ideal_solar_cell_0.5_μm_thick_by_direct_absorption_percent": 22.3}, "ground_state": {"method": "r²SCAN+rVV10", "program": "dft", "energy_above_hull_meV_per_atom": 260, "magnetic_order": "none"}, "notes_on_the_results": {"notes": ["Every transition is moved up by 0.77 eV, which makes the least direct gap 1.83 eV, as in HSE06. That is also its band gap, to within 0.02 eV.", "The transition across r²SCAN+rVV10's least direct gap, at a point near k = (0.46, 0.37, 0.04), is weak: its Kane energy 2|p|²/m is 0.18 eV, as a mean over polarisations. The first transition at that point whose mean Kane energy is 1 eV or more lies 2.88 eV higher. But absorption is strong just above that gap, so the transition across the least direct gap doesn't describe the edge.", "Some polarisation reaches 1 per μm at 1.83 eV, and each has done so by 3.15 eV. But they don't all reach it at once until 3.63 eV.", "Up to 9 eV, the mean ε₂, smoothed by 0.1 eV, has 6 peaks, of which the lowest in energy and the most prominent are 3.3 at 1.9 eV, 2.3 at 2.7 eV, 6.1 at 4.9 eV and 4.4 at 6.9 eV.", "Light of 589 nm lies above the direct gap, so the index there is the real part of a complex one, which we haven't tested and which can change fast with the wavelength. The mean index doesn't rise from 656 nm to 486, where it is 2.52 and 2.19, so it has no Abbe number.", "The mean indices, the absorption, its onsets and the efficiency are from n and k averaged over the three principal polarisations, whose permittivities are the eigenvalues of the complex tensor. The electronic permittivity is the mean of those eigenvalues in the static limit, and so needn't be the mean index squared. At 589 nm the three polarisations have indices of 1.17, 1.80 and 2.11, and coefficients 4πk/λ of 28, 0.31 and 0.59 per μm. The onsets that are given for single polarisations are for linear ones, which needn't be these. Where the polarisations differ much, a real film or powder can be far from their mean, depending on its grains' size and orientation. Strong transitions at lower photon energies push at least one polarisation's ε₁ near or below zero there. Local fields and those transitions' lifetimes would move and weaken that resonance, so the values at this wavelength are only rough.", "Sunlight (AM1.5G) offers 19.0 mA/cm² above the band gap of 1.82 eV, of which a film 500 nm thick on a mirror, with no reflection at its front, absorbs 15.9. With only the radiative loss of a perfect absorber with that gap, a film's efficiency would be 22.3%.", "The remaining notes are on the crystal's structure and ground state.", "Its volume ends 7% smaller than in the measured structure from which it began. The calculation leaves out thermal and zero-point expansion.", "In our tests on crystals of molecules, so narrow a gap in r²SCAN+rVV10 was typically 25 to 40% narrower than HSE06's, which may itself be too narrow."]}, "run_times": {"this_property": ["HSE06 single point with band energies (48 atoms, 36 k-points, bands at 7 k-points): 72 s on 32 vCPUs (Intel Xeon).", "r²SCAN+rVV10 single point with independent-particle optics (48 atoms, 36 k-points, 18-point k-mesh for the optics, 215 bands, k·p interpolation between the k-points): 43 s on 16 vCPUs (Intel Xeon).", "r²SCAN+rVV10 single point with independent-particle optics (48 atoms, 36 k-points, 1 k-point for the optics, 59 empty bands): 38 s on 16 vCPUs (Intel Xeon).", "Together these used 60 vCPU-minutes."]}}